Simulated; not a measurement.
{"compound": "Pb(C4H10NS)2", "formula": "C8H20N2PbS2", "g_per_mol": 415.6, "ligands_with_charges_guessed_from_their_bond_lengths": {"C4H10NS": "CN(C)CC[S-], bound by 1 S"}, "crystal": "The start is a measured structure (at 290 K, Khrustalev et al., 2010, doi:10.1039/c0dt00783h; COD 7026849). Some of its sites were disordered, and only one of each was kept. As it's used here, it's in P2_12_12_1 and is made of molecules, with 4 C8H20N2PbS2 in a primitive cell.", "method": "Plane-wave PAW DFT in VASP 6.6.1, at 520 eV, without spin–orbit coupling. rev-vdW-DF2 relaxed the crystal, with its cell and in its starting symmetry unless a mode at Γ proved clearly unstable, and the free molecule. r²SCAN-D4, r²SCAN+rVV10 and, in all but the dearest crystals, PBE0-D4 are single points on those structures. The compound is taken to stay this crystal and to evaporate whole: melting, other crystal forms, the loss of a ligand and decomposition weren't calculated, so a value doesn't show that it can be sublimed. Each molecule is in a cube that keeps it over 9 Å from its images, with a dipole correction. The crystal's k-mesh is 2×2×2 for its energies, in a primitive cell of 10.4×10.7×11.5 Å, and repeats over at least 10.5 Å for its relaxation. PBE0's exact exchange is cut off at 7 Å in both phases. No larger or smaller molecule was tried in the vapour. Every method shares rev-vdW-DF2's harmonic vibrations. The crystal has no thermal expansion or disorder, which overstates the entropy of sublimation and the pressure. The gas is ideal, with one conformer and any mirror image. Above its melting point the real pressure is the liquid's, which is lower. The vibrations come from finite differences, of 0.007 Å in the gas and 0.007 Å in the crystal, in a cell of 264 atoms at one k-point, with Phonopy and no dipole–dipole correction. Imaginary modes count as real, and none as under 8 cm⁻¹. By our own approximation, each group that can turn has a weak further spring, so that its entropy tends to a free rotor's and doesn't grow without limit.", "known_errors": ["In a check against measurements, rev-vdW-DF2 met our marks for enthalpies and temperatures, but missed our mark for changes between like compounds. They're mostly halides, carbonyls, cyclopentadienyls and β-diketonates, with no amide or alkoxide. Some vibrations, single points and gases' shapes were redone after its first scores.", "On 69 measured crystals the enthalpy's mean error was 13% in rev-vdW-DF2, 13% in r²SCAN-D4, 19% in r²SCAN+rVV10 and 11% in PBE0-D4, with biases of +8%, +3%, +17% and +3%. Part of that is the measurements', as two of one compound differ by 13% on average, in the 39 that have several. In rev-vdW-DF2 the change between 92 like pairs was off by 14 kJ/mol (81% of its mean size), with the right sign in 40 of the 53 changes of 10 kJ/mol or more.", "On 29, the kelvins at which a measured pressure is reached were off by 8%, 12%, 8% and 12%, in that order of methods, and the pressures by a mean 1.0, 1.6, 1.0 and 1.7 powers of ten. For the 16 metal-organics, hypothetical packings included, log10 of the calculated pressure over the measured one averaged +1.2, +1.9, +0.1 and +2.4, and 9 M(acac)3's entropies of sublimation were 12 to 20% too high, which r²SCAN+rVV10's high enthalpies offset.", "Hypothetical packings were off by 24% in 25 enthalpies and 15% in 6 temperatures, in rev-vdW-DF2. The worst temperature, ZrBr4's, was off by -44%.", "A second DFT program, our DFT code, repeated 44 early crystals' static energies on the same structures. It differed by a mean 1.5% in r²SCAN+rVV10, but was always lower in rev-vdW-DF2: by 4 to 7% for compounds with carbon, and by up to 18% for halides.", "In small crystals, 680 eV (six tested) or finer grids (five) moved the static energies by 0.6% at most. Another 3 Å on the least vacuum and the mesh's least repeat (eleven) moved them by up to 0.3%, or 2% in SbI3. A larger cell for the vibrations moved six crystals' entropies by up to 1.6%, and their lowest optical modes by up to 7%, but in 39 whose first cell had forces of over 0.04 eV/Å it moved the entropy by up to 6%, and in 17 of those a low mode by 10 to 58%. ", "For a random 30 early molecules of over 35 atoms, a longer search of the gas's shapes, from another seed, gained at most 0.6 kJ/mol (0.3% of the static energy). "], "spin": {"net_unpaired_electrons": "0", "about": "No other spin of the crystal's own molecule was calculated."}, "sublimation": [{"change": "Pb(C4H10NS)2, crystal → Pb(C4H10NS)2, gas", "static_energy_kJ_per_mol": {"rev-vdW-DF2": 128.8, "r²SCAN-D4": 119.6, "r²SCAN+rVV10": 133.3, "PBE0-D4": 121.8, "range": "13.7 kJ/mol, 11% of their mean size"}, "enthalpy_at_298_K_kJ_per_mol": {"rev-vdW-DF2": 125.2, "r²SCAN-D4": 116.0, "r²SCAN+rVV10": 129.7, "PBE0-D4": 118.1, "range": "13.7 kJ/mol, 11% of their mean size"}, "entropy_at_298_K_and_1_bar_J_per_mol_K": 220, "zero_point_change_kJ_per_mol": -1.8}], "vapour_pressure_over_the_crystal": {"°C": [25, 125, 175, 225], "log10_Pa": {"rev-vdW-DF2": [0.0], "r²SCAN-D4": [-3.8, 1.2, 2.9, 4.2], "r²SCAN+rVV10": [-6.2, -0.5, 1.3, 2.8], "PBE0-D4": [-4.2, 1.0, 2.7, 4.0]}, "K_at_which_it_is_133_Pa_(1_Torr)": {"rev-vdW-DF2": 457, "r²SCAN-D4": 423, "r²SCAN+rVV10": 474, "PBE0-D4": 431, "range": "51 K, 11% of their mean size"}}, "parts_of_the_first_static_energy_kJ_per_mol": {"parting_the_rigid_molecules_in_rev-vdW-DF2": 136.3, "their_relaxing_in_the_gas_in_rev-vdW-DF2": -7.5, "the_D4_term_of_r²SCAN-D4": 65.7, "the_D4_term_of_PBE0-D4": 113.6}, "in_rev-vdW-DF2": {"mean_bonds_Å": {"measured": {"Pb–S": 2.624}, "relaxed_crystal": {"Pb–S": 2.691}, "gas": {"Pb–S": 2.641}}, "crystal": {"density_g_per_cm3": 2.168, "short_contacts_between_molecules_Å": {"S···H": 2.78, "H···H": 2.17, "C···H": 2.82, "Pb···S": 3.89}, "lowest_optical_modes_at_Γ_cm-1": "21 22 30 31 31 33 38 38 43 49 49 52", "space_group": "P2_12_12_1", "hall_symbol": "P 2ac 2ab", "cell_Å_and_degrees": [10.412, 10.672, 11.46, 90.0, 90.0, 90.0], "fractional_sites": "Pb 0.9138 0.4972 0.7520; S 0.8890 0.3434 0.5685; S 0.9223 0.7026 0.6144; N 0.6623 0.5052 0.7062; N 0.1600 0.5187 0.7035; C 0.6004 0.4121 0.7818; C 0.6090 0.6303 0.7285; C 0.2232 0.5198 0.8182; C 0.2030 0.4114 0.6336; C 0.7141 0.3506 0.5475; C 0.0789 0.6658 0.5504; C 0.6510 0.4739 0.5814; C 0.1808 0.6386 0.6420; H 0.4968 0.4019 0.7606; H 0.6100 0.4410 0.8737; H 0.6464 0.3202 0.7714; H 0.5075 0.6364 0.6987; H 0.6654 0.7009 0.6808; H 0.6114 0.6506 0.8228; H 0.3283 0.5350 0.8095; H 0.2064 0.4297 0.8624; H 0.1824 0.5963 0.8712; H 0.3081 0.4151 0.6172; H 0.1525 0.4101 0.5494; H 0.1794 0.3245 0.6807; H 0.6956 0.3361 0.4537; H 0.6674 0.2713 0.5925; H 0.0687 0.5865 0.4892; H 0.1098 0.7479 0.4994; H 0.6962 0.5512 0.5323; H 0.5473 0.4700 0.5567; H 0.2778 0.6388 0.6008; H 0.1776 0.7133 0.7083"}, "gas": {"Pb(C4H10NS)2": {"search": "The learned potential OrbMol-v2 relaxed 40 shaken starts, with any groups turned, and no other isomer tried. DFT relaxed the shape that it has in the crystal's start, and the potential's lowest. They ended within 0.3 kJ/mol.", "ligand_atoms_at_bonding_distance": "Pb has 2 S", "dipole_D": 2.37, "symmetry_within_0.3_Å": {"symmetry_number": 1, "is_chiral": true}, "lowest_modes_cm-1": "40 57 60 69 100 106 119 138 151 163 173 222", "structure_Å": "Pb 0.471 -0.050 0.422; S -1.305 1.834 -0.128; S -0.318 -1.769 -1.414; N 1.575 1.265 -1.579; N -1.619 -1.338 1.596; C 2.411 2.324 -1.005; C 2.377 0.360 -2.411; C -1.093 -1.979 2.806; C -2.670 -0.374 1.948; C -0.506 2.671 -1.551; C -2.043 -1.856 -0.812; C 0.441 1.798 -2.359; C -2.119 -2.341 0.630; H 2.817 2.994 -1.791; H 3.255 1.867 -0.467; H 1.830 2.924 -0.291; H 2.838 0.900 -3.264; H 1.732 -0.440 -2.800; H 3.180 -0.087 -1.808; H -1.872 -2.577 3.323; H -0.729 -1.210 3.503; H -0.257 -2.642 2.541; H -3.496 -0.872 2.496; H -3.071 0.094 1.039; H -2.251 0.421 2.582; H -1.315 2.993 -2.225; H -0.002 3.586 -1.204; H -2.522 -0.868 -0.924; H -2.581 -2.565 -1.460; H -0.107 0.926 -2.752; H 0.833 2.385 -3.220; H -3.164 -2.613 0.897; H -1.501 -3.247 0.726"}}}, "run_times": ["r²SCAN single point on a molecule, to choose its spin, in VASP (33 atoms): 62 s on 16 vCPUs (Intel Xeon).", "rev-vdW-DF2 relaxation of a crystal and its cell in VASP (132 atoms): 527 s on 16 vCPUs (Intel Xeon).", "rev-vdW-DF2 force constants of a crystal by finite differences in VASP, 9 runs (264 atoms): 2,120 to 3,225 s each on 32 vCPUs (AMD EPYC, Intel Xeon).", "phonons and free energies from the force constants, in Phonopy (132 atoms): 4 s on 4 vCPUs (AMD EPYC).", "single points on a crystal, up to r²SCAN+rVV10, in VASP (132 atoms): 242 s on 16 vCPUs (Intel Xeon).", "single points on a crystal, up to PBE0, in VASP (132 atoms): 2,379 s on 16 vCPUs (Intel Xeon).", "rev-vdW-DF2 single point on a molecule in its crystal's shape, in VASP (33 atoms): 103 s on 16 vCPUs (Intel Xeon).", "a search of a molecule's shapes, with the learned potential OrbMol-v2 (33 atoms): 80 s on 8 vCPUs (Intel Xeon).", "rev-vdW-DF2 relaxation of a molecule in VASP, 2 runs (33 atoms): 269 to 372 s each on 16 vCPUs (AMD EPYC).", "rev-vdW-DF2 force constants of a molecule by finite differences in VASP, 4 runs (33 atoms): 1,512 to 2,175 s each on 16 vCPUs (AMD EPYC, Intel Xeon).", "single points on a molecule, up to r²SCAN+rVV10, in VASP (33 atoms): 311 s on 16 vCPUs (AMD EPYC).", "single points on a molecule, up to PBE0, in VASP (33 atoms): 208 s on 16 vCPUs (Intel Xeon)."]}